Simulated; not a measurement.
{"material": "amorphous Zr₀.₈Mg₀.₂O₁.₅₄N₀.₁₇ on GaN", "family": "amorphous insulators on GaN and silicon carbide", "design": {"channel": "GaN", "host": "Zr", "guest": "Mg", "share": 0.2, "nitrogen": 0.1}, "what": "one cell of amorphous Zr₀.₈Mg₀.₂O₁.₅₄N₀.₁₇", "formula": "Mg8Zr31N6O61", "method": "Quenched from the melt with the learned potential PET-MAD, which also gave the vibrations, and relaxed with its cell in r²SCAN (our DFT code). The gap with vibrations is from one snapshot, so its difference from the gap at rest is noisy. A gap is at Γ. It passes over one filled level for every 20 anions, and up to as many empty ones that are spread over fewer than ten atoms. The optical permittivity is from r²SCAN in VASP.", "check_against_measurements": {"summary": "Barriers for holes were compared with 18 photoemission values from three groups, mostly of simple oxides on GaN. A change of insulator within one group's values was 0.63 eV off, against 1.03 eV for predicting no change, but among the metal oxides alone it was hardly better than predicting no change. Barriers for electrons failed the same check (1.6 eV off, no better than no change), and oxynitrides, the interface's own dipole and the other properties are unchecked.", "properties": {"barrier for holes": {"bar": "missed, with an error in a change of 0.63 eV, where 0.5 was allowed and predicting no change gives 1.03", "least_change_taken_as_resolved": "0.65 eV"}}, "failed": {"barrier for electrons": "an error in a change of 1.63 eV, against a bar of 0.50 and 1.60 for predicting no change"}}, "known_limit": "Against 12 measured cases on GaN and SiC, ten of this method's conduction edges were within about 0.8 eV, as often high as low. MgO's was about 3 eV too low, and that of an oxide of Al and Ti 1.5 eV too high. So a change in the barrier for electrons between insulators was no better than predicting none.", "caveats": ["By our own rule, a cell is partly crystallised if its cations' strongest Bragg peak is over half a perfect crystal's. Glassy ones have 0.15 to 0.4 of it, and some lie between.", "The hybrid's gaps of these glasses can miss those of real films by about 2 eV either way. Silica's is 9.9 eV against a measured 8.9 (Afanas'ev and Stesmans, 2000), and MgO's barriers on GaN are 2.3 eV for holes and 0.1 for electrons, against a measured 1.2 and 2.8 (Supardan and colleagues, 2019)."], "quench_ps": 13.8, "partly_crystallised": false, "density_g_cm3": 4.973, "optical_permittivity_zz": 4.462, "gap_ev": {"r2scan": 3.457, "hse06": 4.39, "dielectric_dependent_pbe0": 4.924, "dielectric_dependent_pbe0_with_vibrations": 4.633}, "cations": {"Mg": {"anions_around": 4.75, "median_bond_angstrom": 2.038}, "Zr": {"anions_around": 6.387, "median_bond_angstrom": 2.147}}, "largest_force_left_ev_angstrom": 0.035, "structure_from_learned_potential": {"lattice_angstrom": [[11.088, 0.0, 0.0], [0.0, 11.088, 0.0], [0.0, 0.0, 11.088]], "sites_fractional": [["O", 0.4294, 0.3599, 0.6269], ["O", 0.1405, 0.1083, 0.4462], ["O", 0.65, 0.2785, 0.3788], ["O", 0.1759, 0.8487, 0.0837], ["O", 0.2714, 0.1521, 0.6706], ["O", 0.8831, 0.3106, 0.0958], ["Zr", 0.6107, 0.6621, 0.3862], ["Zr", 0.8063, 0.5503, 0.1654], ["Zr", 0.1646, 0.7108, 0.4707], ["Zr", 0.4085, 0.0835, 0.8294], ["Zr", 0.2269, 0.9865, 0.5924], ["Mg", 0.1091, 0.7716, 0.7781], ["Zr", 0.4996, 0.419, 0.7791], ["N", 0.4058, 0.484, 0.9201], ["O", 0.1707, 0.3775, 0.9679], ["O", 0.0107, 0.0626, 0.1941], ["Zr", 0.3535, 0.8001, 0.0288], ["N", 0.2351, 0.5356, 0.4308], ["O", 0.2838, 0.7995, 0.5862], ["Zr", 0.0965, 0.9618, 0.3237], ["O", 0.7715, 0.2893, 0.6347], ["O", 0.7639, 0.1039, 0.1711], ["Zr", 0.2381, 0.5404, 0.8921], ["Mg", 0.3305, 0.4904, 0.5789], ["O", 0.7074, 0.9115, 0.048], ["O", 0.2566, 0.6228, 0.0718], ["O", 0.3847, 0.9491, 0.7032], ["O", 0.5688, 0.0496, 0.9107], ["O", 0.2643, 0.7277, 0.8549], ["Zr", 0.0468, 0.4858, 0.3427], ["Zr", 0.8732, 0.6698, 0.8894], ["Zr", 0.0294, 0.5051, 0.6568], ["O", 0.6764, 0.5245, 0.4985], ["Zr", 0.9894, 0.4152, 0.9861], ["O", 0.3883, 0.0276, 0.4767], ["O", 0.4017, 0.2623, 0.3873], ["O", 0.8729, 0.2016, 0.4013], ["O", 0.8608, 0.4516, 0.3219], ["Zr", 0.0719, 0.6942, 0.1041], ["O", 0.5279, 0.1233, 0.6763], ["O", 0.7363, 0.7467, 0.5177], ["N", 0.8063, 0.4916, 0.9674], ["Zr", 0.7123, 0.3254, 0.015], ["Zr", 0.402, 0.762, 0.7353], ["O", 0.9771, 0.9627, 0.9951], ["O", 0.69, 0.0401, 0.5333], ["O", 0.2412, 0.858, 0.3631], ["Mg", 0.8113, 0.4037, 0.7771], ["N", 0.0496, 0.6017, 0.9266], ["O", 0.1427, 0.6442, 0.2704], ["Mg", 0.0002, 0.2056, 0.525], ["O", 0.9891, 0.3907, 0.5172], ["O", 0.3262, 0.2314, 0.8827], ["Zr", 0.3196, 0.5721, 0.2498], ["O", 0.205, 0.4417, 0.7202], ["O", 0.8814, 0.722, 0.068], ["O", 0.4517, 0.9335, 0.1206], ["N", 0.7503, 0.6883, 0.2805], ["O", 0.8676, 0.5735, 0.7073], ["O", 0.8262, 0.9428, 0.3328], ["Zr", 0.1539, 0.0297, 0.0487], ["O", 0.3983, 0.7386, 0.2166], ["O", 0.6596, 0.4892, 0.7503], ["O", 0.0231, 0.1531, 0.69], ["O", 0.9947, 0.3789, 0.7958], ["O", 0.465, 0.6041, 0.6653], ["Zr", 0.4068, 0.9198, 0.2995], ["Zr", 0.5204, 0.3488, 0.2647], ["Zr", 0.675, 0.6484, 0.6706], ["Zr", 0.1559, 0.2548, 0.7881], ["O", 0.4807, 0.8003, 0.9017], ["O", 0.5909, 0.2842, 0.8625], ["Mg", 0.3513, 0.3399, 0.0193], ["Zr", 0.873, 0.7757, 0.4041], ["O", 0.5481, 0.2397, 0.1091], ["Mg", 0.6485, 0.8823, 0.8746], ["O", 0.0905, 0.3125, 0.2864], ["Zr", 0.8643, 0.9301, 0.1369], ["O", 0.986, 0.6313, 0.4501], ["O", 0.5742, 0.8194, 0.6785], ["O", 0.3403, 0.3825, 0.1935], ["Mg", 0.4149, 0.2044, 0.5571], ["Zr", 0.9686, 0.0093, 0.8118], ["O", 0.5604, 0.0406, 0.2909], ["Zr", 0.5944, 0.0491, 0.1016], ["O", 0.1186, 0.6579, 0.6465], ["N", 0.2506, 0.0661, 0.2182], ["O", 0.7108, 0.7233, 0.8293], ["O", 0.9455, 0.8203, 0.8116], ["O", 0.0896, 0.1407, 0.915], ["O", 0.8075, 0.2425, 0.8783], ["O", 0.5197, 0.826, 0.4203], ["Zr", 0.2438, 0.2177, 0.3143], ["O", 0.0375, 0.8695, 0.4763], ["O", 0.9921, 0.8217, 0.2388], ["O", 0.7856, 0.008, 0.7837], ["Zr", 0.6983, 0.1625, 0.7512], ["Zr", 0.5366, 0.9546, 0.5648], ["Mg", 0.9357, 0.2206, 0.2326], ["O", 0.1269, 0.9411, 0.7333], ["O", 0.3017, 0.9824, 0.9461], ["O", 0.4906, 0.528, 0.3227], ["Zr", 0.7773, 0.3745, 0.4691], ["O", 0.6608, 0.4381, 0.1662], ["O", 0.9971, 0.5201, 0.1546], ["Zr", 0.7247, 0.0931, 0.3657]]}, "structure_after_r2scan": {"lattice_angstrom": [[11.315, -0.04, 0.061], [-0.04, 10.981, -0.086], [0.061, -0.086, 10.971]], "sites_fractional": [["O", 0.4299, 0.3559, 0.6311], ["O", 0.1526, 0.1087, 0.4397], ["O", 0.653, 0.2831, 0.3804], ["O", 0.1862, 0.8638, 0.1156], ["O", 0.2801, 0.1472, 0.6796], ["O", 0.879, 0.3288, 0.1011], ["Zr", 0.6202, 0.6633, 0.3842], ["Zr", 0.8114, 0.5501, 0.1645], ["Zr", 0.165, 0.7104, 0.4721], ["Zr", 0.4055, 0.08, 0.8319], ["Zr", 0.2322, 0.9829, 0.5848], ["Mg", 0.1111, 0.7702, 0.7781], ["Zr", 0.4942, 0.4271, 0.7821], ["N", 0.3912, 0.4603, 0.9297], ["O", 0.16, 0.3777, 0.9571], ["O", 0.0136, 0.0634, 0.186], ["Zr", 0.3534, 0.7985, 0.0331], ["N", 0.2307, 0.528, 0.427], ["O", 0.2827, 0.7966, 0.5885], ["Zr", 0.1169, 0.9597, 0.3014], ["O", 0.7614, 0.2996, 0.6395], ["O", 0.7708, 0.112, 0.1708], ["Zr", 0.2452, 0.5393, 0.8765], ["Mg", 0.3094, 0.4681, 0.5826], ["O", 0.7138, 0.9152, 0.0519], ["O", 0.2549, 0.6238, 0.0696], ["O", 0.3947, 0.942, 0.7062], ["O", 0.5646, 0.0487, 0.9137], ["O", 0.2586, 0.7352, 0.8671], ["Zr", 0.0469, 0.4893, 0.3387], ["Zr", 0.8765, 0.6764, 0.8925], ["Zr", 0.0258, 0.4977, 0.6594], ["O", 0.6846, 0.533, 0.499], ["Zr", 0.9864, 0.4214, 0.979], ["O", 0.4031, 0.0234, 0.4822], ["O", 0.4055, 0.2615, 0.389], ["O", 0.8724, 0.2045, 0.402], ["O", 0.8643, 0.4556, 0.323], ["Zr", 0.0775, 0.7021, 0.102], ["O", 0.529, 0.1189, 0.6833], ["O", 0.7469, 0.7643, 0.5122], ["N", 0.8045, 0.5012, 0.9631], ["Zr", 0.7097, 0.3269, 0.0207], ["Zr", 0.3939, 0.7548, 0.7408], ["O", 0.9954, 0.9395, 0.9878], ["O", 0.6861, 0.0396, 0.5355], ["O", 0.2562, 0.87, 0.3729], ["Mg", 0.7939, 0.4156, 0.7821], ["N", 0.051, 0.6069, 0.9183], ["O", 0.1485, 0.6522, 0.2723], ["Mg", 0.0091, 0.203, 0.5121], ["O", 0.9869, 0.3897, 0.5148], ["O", 0.2877, 0.1883, 0.9222], ["Zr", 0.3197, 0.5713, 0.2493], ["O", 0.1874, 0.4155, 0.7109], ["O", 0.8854, 0.7274, 0.0684], ["O", 0.4569, 0.936, 0.1202], ["N", 0.7591, 0.6899, 0.2803], ["O", 0.8667, 0.573, 0.7072], ["O", 0.8281, 0.9464, 0.3283], ["Zr", 0.1668, 0.0406, 0.0319], ["O", 0.3996, 0.7385, 0.2175], ["O", 0.6417, 0.5174, 0.7476], ["O", 0.0272, 0.1495, 0.6795], ["O", 0.9788, 0.3764, 0.7956], ["O", 0.3708, 0.5756, 0.7159], ["Zr", 0.4198, 0.9179, 0.3018], ["Zr", 0.5219, 0.3509, 0.27], ["Zr", 0.7067, 0.662, 0.6649], ["Zr", 0.1463, 0.243, 0.7881], ["O", 0.483, 0.7868, 0.9034], ["O", 0.5908, 0.2948, 0.8616], ["Mg", 0.3186, 0.3304, 0.0269], ["Zr", 0.8839, 0.7836, 0.3994], ["O", 0.5596, 0.2403, 0.1152], ["Mg", 0.6401, 0.8786, 0.8945], ["O", 0.0868, 0.314, 0.2851], ["Zr", 0.8746, 0.9348, 0.1323], ["O", 0.9887, 0.6352, 0.4518], ["O", 0.5542, 0.7723, 0.6493], ["O", 0.3377, 0.3809, 0.1987], ["Mg", 0.4246, 0.1987, 0.5576], ["Zr", 0.967, 0.0015, 0.8043], ["O", 0.5672, 0.044, 0.2914], ["Zr", 0.6007, 0.0518, 0.1053], ["O", 0.1228, 0.6479, 0.6483], ["N", 0.2509, 0.0882, 0.2015], ["O", 0.7246, 0.7461, 0.8234], ["O", 0.9472, 0.8175, 0.7873], ["O", 0.0608, 0.14, 0.9144], ["O", 0.7992, 0.2438, 0.8844], ["O", 0.5317, 0.8284, 0.4121], ["Zr", 0.2453, 0.2306, 0.3122], ["O", 0.0504, 0.8738, 0.4647], ["O", 0.994, 0.8249, 0.2358], ["O", 0.789, 0.0137, 0.781], ["Zr", 0.6965, 0.1644, 0.7518], ["Zr", 0.5397, 0.9442, 0.5704], ["Mg", 0.9341, 0.2209, 0.2261], ["O", 0.134, 0.942, 0.7295], ["O", 0.3053, 0.9612, 0.9401], ["O", 0.489, 0.5318, 0.3241], ["Zr", 0.7823, 0.376, 0.4693], ["O", 0.6615, 0.4465, 0.1709], ["O", 0.0014, 0.531, 0.1532], ["Zr", 0.7279, 0.094, 0.3675]]}, "run_times": ["r²SCAN and HSE06 on the channel's crystal in our DFT code (4 atoms): 11 s on 16 vCPUs (Intel Xeon).", "melt, quench and vibrations of the glass with PET-MAD, 6 runs (106 atoms): 839 to 1,718 s each on 4 vCPUs (AMD EPYC, Intel Xeon).", "r²SCAN relaxation of the glass in our DFT code, 6 runs (106 atoms): 170 to 974 s each on 16 vCPUs (AMD EPYC, Intel Xeon).", "levels of the glass in our DFT code, once with HSE06 and twice with dielectric-dependent PBE0, 6 runs (106 atoms): 231 to 317 s each on 16 vCPUs (AMD EPYC).", "melt and quench of the insulator on the channel with PET-MAD, 10 runs (285 atoms): 745 to 1,762 s each on 16 vCPUs (AMD EPYC, Intel Xeon).", "r²SCAN relaxation of the stack in our DFT code, 10 runs (375 atoms): 302 to 993 s each on 16 vCPUs (AMD EPYC, Intel Xeon)."]}